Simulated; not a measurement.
{"material": "Zr₂Ga on GaN(000-1)", "family": "contacts to nitride semiconductors", "design": {"semiconductor": "GaN", "face": "(000-1)", "contact": "Zr2Ga"}, "name": "Zr₂Ga on GaN(000-1)", "semiconductor": "GaN", "semiconductor_face": "(000-1)", "contact": "Zr2Ga", "contact_structure": "relaxed from COD 1524521", "contact_space_group": "I4/mcm", "spin": "none, so any magnetic order is left out", "terminating_element": null, "segregated_element": null, "method": "Periodic cells of alternating semiconductor and contact, each with two interfaces and its own orientation of the contact, which takes the strain. The learned potential PET-MAD chose each cell's endings and arrangement. Our DFT code then relaxed all but the semiconductor's middle in r²SCAN (PAW, 480 eV). A barrier joins r²SCAN's Fermi level to the bulk's HSE06 band edges through the electrostatic potential in that middle, with spin–orbit coupling in the valence edge. It is the named face's, and the interface energy is the mean of that face's and the opposite one's. The interface energy is against the bulk semiconductor and the strained contact, whose strain energy is the learned potential's, at the chemical potentials given, which are in the middle of any range that is left free, and against the pure element for any added atoms. That with no reservoir has each cell at the potentials that favour it least, of those that the two crystals allow. A relaxation has settled once its forces are under 0.12 eV/Å and the next step promises under 0.03 eV, or once they are under 0.35 eV/Å and two steps have gained under 0.03 eV.", "check_against_measurements": {"summary": "This method failed its comparison with measurements on such contacts. Against published electron barriers of 13 contacts on GaN and AlN, it was 1.16 eV off (root mean square), though studies of n-type and p-type layers differ by more than that among themselves. Within one study, the difference between two contacts was 1.00 eV off, which is worse than the 0.42 eV of predicting none. AlGaN₂, BN, most compounds and interface energies are unchecked. That comparison came before the search was made to favour stoichiometric faces, and a rerun of most of its cases was still worse than predicting none. The calculated gaps of GaN and AlN are 3.15 and 5.61 eV, against a measured 3.43 (Liu et al., MRS Proceedings) and 6.02 (Physical Review B 82, 075208, 2010). So these values are this method's, and aren't known to be a real contact's.", "properties": {}}, "notes": ["on this polar face the barrier is rough, as the potential's slope in the semiconductor's middle is followed in a straight line to the face", "every interface is clean and at 0 K; the search lets the outer 3 to 4 Å of each crystal mix, which for a reactive metal can take up most or all of the contact, as that may be only 11 Å thick", "the search is short and can miss the lowest arrangement, and the barriers have no image lowering or band bending", "the k-mesh is shifted to leave out the zone's centre, so states at a band's very edge aren't sampled; a negative barrier means that the Fermi level lies in the band, and its size is rough", "VASP supplied the band edges' small steps from the k-mesh to the true extrema, and the spin–orbit shift", "in choosing the cells, any more or less N than a stoichiometric face has was priced at whichever end of the semiconductor's range of chemical potentials favours it least", "the search could add or remove outer atoms, so the element that meets the contact needn't be the one that usually ends this face"], "caution": "Some of these results are doubtful; see the notes after them.", "electron_barrier_eV": 0.67, "hole_barrier_eV": 2.48, "hse06_band_gap_eV": 3.15, "interface_energy_J_per_m2": -2.21, "interface_energy_with_no_reservoir_J_per_m2": -0.92, "values_are": "means over the cells", "cells_without_a_result": 0, "barrier_standard_error_eV": 0.27, "barrier_standard_error_is": "from the 0.27 eV by which such a contact's cells usually scatter", "chemical_potentials_against_the_elements_eV": {"Ga": -0.65, "N": -0.65, "Zr": -0.48}, "cells": [{"contact_face": "(110)", "contact_strains_percent": [1.7, 0.9], "area_angstrom2": 26.4, "formula": "Ga27N27Zr13", "electron_barrier_eV": 0.67, "hole_barrier_eV": 2.48, "interface_energy_J_per_m2": -2.21, "rough_electron_barrier_at_the_opposite_face_eV": 1.79, "depth_of_the_deepest_atom_whose_bonding_differs_from_the_bulks_angstrom": 5.2, "k_mesh": [6, 6, 1], "largest_force_eV_per_angstrom": 0.089, "relaxation_settled": true, "thickest_mixed_layer_angstrom": 2.1, "contact_atoms": 17, "contact_atoms_over_3.6_angstrom_from_the_semiconductors": 5, "structure_from_the_learned_potential": {"lattice_angstrom": [[4.783, 2.761, 0.0], [-4.783, 2.761, 0.0], [1.375, -0.889, 35.09]], "species": ["Zr", "Ga", "Ga", "Zr", "Zr", "Zr", "N", "N", "N", "Zr", "Zr", "N", "N", "N", "Ga", "Ga", "Ga", "Ga", "Ga", "Ga", "N", "N", "N", "Ga", "Ga", "Ga", "N", "N", "N", "Ga", "Ga", "Ga", "N", "N", "N", "Ga", "Ga", "Ga", "N", "N", "N", "Ga", "Ga", "Ga", "N", "N", "N", "Ga", "Ga", "Ga", "N", "N", "N", "Ga", "Ga", "Zr", "N", "N", "N", "Zr", "Zr", "Zr", "Ga", "Ga", "Zr", "Zr", "Zr"], "cartesian_positions_angstrom": [[-2.406, 3.172, -15.902], [0.02, 4.49, -15.166], [2.495, 3.182, -15.115], [0.041, 1.782, -13.421], [1.535, 4.515, -12.858], [-1.507, 4.472, -12.848], [0.001, 0.143, -11.779], [1.688, 2.678, -11.74], [-1.686, 2.673, -11.721], [-1.569, 0.94, -10.417], [1.557, 0.95, -10.414], [3.088, 1.905, -9.026], [-3.094, 1.904, -9.027], [-0.003, 1.732, -9.027], [-1.518, 2.827, -8.053], [1.511, 2.827, -8.051], [-0.002, 5.42, -8.047], [-1.581, 2.767, -5.542], [0.002, -0.013, -5.539], [1.585, 2.766, -5.542], [-3.188, 3.681, -4.882], [3.188, 3.681, -4.882], [0.0, 3.68, -4.852], [-3.188, 3.682, -2.917], [3.188, 3.682, -2.917], [0.0, 3.682, -2.917], [-1.594, 2.761, -2.277], [0.0, 0.0, -2.277], [1.594, 2.761, -2.277], [-1.594, 2.761, -0.32], [0.0, 0.0, -0.32], [1.594, 2.761, -0.32], [-3.188, 3.682, 0.32], [3.188, 3.682, 0.32], [0.0, 3.682, 0.32], [-3.188, 3.682, 2.277], [3.188, 3.682, 2.277], [0.0, 3.682, 2.277], [-1.594, 2.761, 2.917], [0.0, 0.0, 2.917], [1.594, 2.761, 2.917], [-1.588, 2.762, 4.866], [-0.004, 0.0, 4.862], [1.596, 2.769, 4.865], [-3.19, 3.683, 5.494], [3.191, 3.684, 5.517], [0.002, 3.687, 5.517], [1.582, 0.919, 7.421], [-1.582, 0.919, 7.465], [0.004, 3.697, 7.466], [-1.599, 2.768, 8.083], [1.596, 2.761, 8.087], [-4.773, 2.769, 8.156], [-1.769, 2.882, 10.018], [1.612, 2.546, 10.028], [0.05, 0.033, 10.356], [-0.049, 3.469, 10.733], [2.984, 3.755, 10.738], [-4.475, 2.913, 12.528], [-0.137, 3.633, 12.895], [3.107, 3.642, 12.904], [-3.339, 3.637, 14.147], [-0.991, 4.996, 15.316], [1.444, 3.639, 15.24], [-0.929, 2.233, 16.104], [0.676, 5.091, 17.59], [2.178, 2.176, 17.616]]}, "structure_relaxed_in_r2scan": {"lattice_angstrom": [[4.783, 2.761, 0.0], [-4.783, 2.761, 0.0], [1.382, -0.876, 35.036]], "species": ["Zr", "Ga", "Ga", "Zr", "Zr", "Zr", "N", "N", "N", "Zr", "Zr", "N", "N", "N", "Ga", "Ga", "Ga", "Ga", "Ga", "Ga", "N", "N", "N", "Ga", "Ga", "Ga", "N", "N", "N", "Ga", "Ga", "Ga", "N", "N", "N", "Ga", "Ga", "Ga", "N", "N", "N", "Ga", "Ga", "Ga", "N", "N", "N", "Ga", "Ga", "Ga", "N", "N", "N", "Ga", "Ga", "Zr", "N", "N", "N", "Zr", "Zr", "Zr", "Ga", "Ga", "Zr", "Zr", "Zr"], "cartesian_positions_angstrom": [[-2.408, 3.137, -15.888], [0.023, 4.434, -15.158], [2.474, 3.149, -15.108], [0.026, 1.766, -13.463], [1.553, 4.5, -12.867], [-1.52, 4.464, -12.864], [-0.002, 0.129, -11.791], [1.717, 2.674, -11.731], [-1.705, 2.672, -11.716], [-1.564, 0.936, -10.404], [1.551, 0.948, -10.407], [3.085, 1.911, -9.002], [-3.086, 1.911, -9.006], [-0.0, 1.735, -9.019], [-1.53, 2.825, -8.029], [1.528, 2.825, -8.027], [0.001, 5.432, -8.026], [-1.583, 2.771, -5.541], [0.0, -0.006, -5.536], [1.584, 2.772, -5.538], [-3.188, 3.686, -4.875], [3.188, 3.686, -4.875], [0.0, 3.686, -4.85], [-3.188, 3.682, -2.917], [3.188, 3.682, -2.917], [0.0, 3.682, -2.917], [-1.594, 2.761, -2.277], [0.0, 0.0, -2.277], [1.594, 2.761, -2.277], [-1.594, 2.761, -0.32], [0.0, 0.0, -0.32], [1.594, 2.761, -0.32], [-3.188, 3.682, 0.32], [3.188, 3.682, 0.32], [0.0, 3.682, 0.32], [-3.188, 3.682, 2.277], [3.188, 3.682, 2.277], [0.0, 3.682, 2.277], [-1.594, 2.761, 2.917], [0.0, 0.0, 2.917], [1.594, 2.761, 2.917], [-1.592, 2.76, 4.867], [-0.005, -0.001, 4.861], [1.593, 2.766, 4.867], [-3.192, 3.681, 5.492], [3.19, 3.681, 5.519], [-0.002, 3.686, 5.518], [1.582, 0.917, 7.428], [-1.584, 0.918, 7.472], [-0.0, 3.696, 7.472], [-1.603, 2.765, 8.083], [1.591, 2.758, 8.081], [-4.77, 2.771, 8.16], [-1.78, 2.86, 10.033], [1.587, 2.553, 10.032], [0.026, 0.02, 10.382], [-0.054, 3.473, 10.725], [2.982, 3.742, 10.728], [-4.482, 2.931, 12.506], [-0.115, 3.598, 12.892], [3.095, 3.692, 12.907], [-3.341, 3.633, 14.116], [-0.952, 4.999, 15.292], [1.456, 3.643, 15.246], [-0.902, 2.227, 16.102], [0.682, 5.074, 17.58], [2.176, 2.143, 17.576]]}}], "notes_on_the_results": {"notes": ["in cell 1 one or more of the contact's atoms have at least four N neighbours, as in their nitride, which the mixed layer's thickness can miss; the barrier is that of this reacted interface", "in its cell the two crystals have mixed, so the interface isn't abrupt: the barrier there is that of the mixed layer found, and not of the contact's own crystal and face, and the interface energy includes the heat of that reaction, as far as this thin cell and short search let it go", "the search could add or remove atoms at the chemical potentials given, as if from a reservoir, and the interface energy includes what that gained; had the two crystals been their only source, with pure elements left over, the same cells would give −0.92 J/m², or less if those elements reacted in turn"]}, "run_times": ["structure search with the learned potential PET-MAD, 3 runs (67 to 137 atoms): 346 to 620 s each on 16 vCPUs (AMD EPYC, Intel Xeon).", "r²SCAN relaxation in our DFT code (67 atoms): 82 s on 16 vCPUs (AMD EPYC).", "r²SCAN single point in our DFT code (67 atoms): 236 s on 16 vCPUs (Intel Xeon)."]}